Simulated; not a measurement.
{"formula": "HgAl2TeSe3", "space_group": "P1", "property": "electric field gradients and quadrupole couplings", "method": {"name": "r²SCAN+rVV10", "program": "dft", "known_error": "These runs use's own PAW data, which differ from the ground state's."}, "notes": ["The gradients are for atoms at rest. Vzz is the tensor's principal value of largest size. A coupling is the size of eQVzz/h, for the isotope's tabulated quadrupole moment Q (Stone, IAEA, INDC(NDS)-0833, 2021). A site's number counts its element's sites in the structure's order.", "Spin–orbit coupling is left out, which can move the gradients at and beside Hg and Te. In our tests it moved some heavy elements' by next to nothing, and Bi's in Bi₂Se₃ by over half.", "We haven't compared a gradient at Hg with measurement, so the known error doesn't cover it.", "The remaining notes are on the crystal's structure and ground state.", "The gap in r²SCAN+rVV10 is typically 20 to 30% too narrow, by our tests.", "With spin–orbit coupling a gap in r²SCAN+rVV10 is usually too narrow, so it needn't be nearer the real one than the gap without."], "caution": "Some of these results are doubtful; see the notes after them.", "structure": {"cell": {"a": 5.852, "b": 5.915, "c": 6.811, "alpha": 114.11, "beta": 114.37, "gamma": 91.34}, "sites": [["Hg", "1a", 0, 0, 0], ["Al", "1a", 0.2392, 0.737, 0.4954], ["Al", "1a", 0.4991, 0.5194, 0.0155], ["Te", "1a", 0.6056, 0.1471, 0.7153], ["Se", "1a", 0.1328, 0.5971, 0.739], ["Se", "1a", 0.4052, 0.4097, 0.2806], ["Se", "1a", 0.871, 0.8688, 0.2816]], "relaxed_in": "r²SCAN+rVV10", "starting_structure": "a calculated one from the Open Quantum Materials Database"}, "values": {"sites": {"Hg": {"Vzz_1e21_V_per_m2": -9.04, "asymmetry": 0.42, "Vzz_axis": "at 53° to its shortest bond (to Se)", "isotope": "201Hg", "quadrupole_coupling_size_MHz": 84.6, "highest_NQR_line_MHz": 43.5}, "Al1": {"Vzz_1e21_V_per_m2": 0.62, "asymmetry": 0.35, "isotope": "27Al", "quadrupole_coupling_size_MHz": 2.21, "highest_NQR_line_MHz": 0.648}, "Al2": {"Vzz_1e21_V_per_m2": 0.61, "asymmetry": 0.96, "isotope": "27Al", "quadrupole_coupling_size_MHz": 2.15, "highest_NQR_line_MHz": 0.573}, "Te": {"Vzz_1e21_V_per_m2": -23.1, "asymmetry": 0.38}, "Se1": {"Vzz_1e21_V_per_m2": -14.8, "asymmetry": 0.04}, "Se2": {"Vzz_1e21_V_per_m2": -14.5, "asymmetry": 0.15}, "Se3": {"Vzz_1e21_V_per_m2": -15.2, "asymmetry": 0.03}}}, "ground_state": {"method": "r²SCAN+rVV10", "program": "dft", "energy_above_hull_meV_per_atom": 43, "magnetic_order": "none"}, "notes_on_the_results": {"notes": ["Where the asymmetry is near 1, Vzz's sign and axis say little."]}, "run_times": {"this_property": ["r²SCAN+rVV10 single point with electric field gradients (7 atoms, 252 k-points): 63 s on 4 vCPUs (Intel Xeon)."]}}